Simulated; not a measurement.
{"formula": "Ba3Pt8Sn", "space_group": "R3m", "property": "optical response and colour of a metal", "method": {"name": "r²SCAN", "program": "dft", "known_error": "In our tests on 21 metals, its reflectance near 633 nm missed the measured one by 4 percentage points in the median, but by 19 to 28 in copper, TiN and AuAl₂, and in an earlier test by 38 in VN."}, "notes": ["The spectrum is that of independent particles, without local fields or spin–orbit coupling. The free electrons' damping isn't calculated, but taken as 0.1 eV. The transitions between bands are smeared by 0.1 eV, and their lifetimes, which would smooth peaks and dips, are left out.", "A reflectance is a flat surface's at normal incidence, and the colour is that of its mirror reflection in daylight. They and ε are means over polarisations. The film is free-standing and has that mean ε, and the sunlight is AM1.5G. The sphere is far smaller than the wavelength, and a value for a range is a mean over photon energy.", "The lowest plasmon is taken as the first energy at which ε₁ rises through zero with an ε₂ under 2, or under 5 if that zero is sharp. The strongest peak of energy loss can lie far higher. Over 8 eV ε₁ often grazes zero, so the plasmon can be many eV wide, and another zero could have counted. Its energy hasn't been tested against measurement."], "values": {"unscreened_plasma_energy_of_free_electrons_eV": 3.08, "least_unscreened_plasma_energy_over_polarisations_eV": 2.63, "polarisation_of_plasmon_and_onset": "across c", "lowest_plasmon_eV": 11.86, "interband_onset_eV": null, "reflectance_percent": {"450 nm": 50, "550 nm": 52, "633 nm": 51, "650 nm": 51}, "permittivity_at_633_nm": {"ε1": 5.8, "ε2": 22}, "interband_ε2": {"0.5 eV": 51, "0.75 eV": 33, "1 eV": 22, "1.25 eV": 22, "1.5 eV": 21, "2 eV": 21, "3 eV": 15, "5 eV": 7.4}, "colour_CIELAB": {"L*": 77, "a*": -1, "b*": 2, "C*": 2}, "sunlight_absorbed_by_an_opaque_piece_percent": 47, "daylight_through_a_10_nm_film_percent": 21, "width_of_hyperbolic_range_eV": 0.0, "absorption_of_a_small_sphere_in_water_um2_per_um3": {"400 to 700 nm": 13, "700 to 1350 nm": 5.4}, "mean_interband_ε2_from_800_to_2500_nm": 28}, "structure": {"cell": {"a": 5.644, "c": 27.08}, "sites": [["Ba", "3a", 0, 0, 0], ["Ba", "3a", 0, 0, 0.1278], ["Ba", "3a", 0, 0, 0.5105], ["Pt", "3a", 0, 0, 0.3127], ["Pt", "3a", 0, 0, 0.8143], ["Pt", "9b", 0.1657, 0.8343, 0.8995], ["Pt", "9b", 0.1667, 0.8333, 0.396], ["Sn", "3a", 0, 0, 0.6442]], "relaxed_in": "r²SCAN", "starting_structure": "a calculated one from the Alexandria database"}, "ground_state": {"method": "r²SCAN", "program": "dft", "energy_above_hull_meV_per_atom": 77, "magnetic_order": "none"}, "notes_on_the_results": {"notes": ["The free electrons' plasma energy is 3.08 eV (3.3 across c and 2.6 along c). The plasmon is given for light polarised across c, where the crystal conducts best. That polarisation's ε₁ first rises through zero at 1.01 eV, but with an ε₂ of 22 that is too damped to count as a plasmon. The lowest zero that is sharp, or has little loss, is the plasmon at 11.86 eV.", "For light polarised across c, the ε₂ of the transitions between bands is already over 1 at 0.3 eV, the lowest energy that is looked at, so no onset is given. A clear window, in which it stays under 1 just above the plasmon, is looked for only where the plasmon lies under 5 eV.", "At 633 nm, depending on the polarisation, it reflects 50% across c and 53% along c, a contrast of 3 points.", "The absorption of a small sphere of it in water has no strong, clear peak between 0.5 and 5 eV, but rises to 66 μm² per μm³ by 5 eV. The sphere's plasmon needs ε₁ near −3.5 and a small ε₂.", "From 0.74 eV to 1.01 eV, ε₁ is negative for one polarisation and positive for another, and that is the widest of several such stretches. But to count as hyperbolic it has to be larger in size than ε₂ in both, and no such range is 0.05 eV wide. Within that stretch it comes nearest at 0.88 eV, where ε is −6.8 + 27i across c and 5.6 + 24i along c."]}, "run_times": {"this_property": ["r²SCAN single point with independent-particle optics (12 atoms, 256 k-points, 222 bands, k·p interpolation between the k-points): 1.8 min on 4 vCPUs (AMD EPYC)."]}}